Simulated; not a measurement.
{"formula": "Y2Rh4ZnGa3", "space_group": "P-4m2", "property": "plasma frequency and Fermi velocity", "method": {"name": "r²SCAN", "program": "The DFT code and BoltzTraP2 26.3.1", "known_error": "In our tests on 28 metals, its plasma frequencies missed the measured ones by 13% in the median and were mostly too high, most of all in the magnets Fe and FeSn, at 1.7 and 2.6 times the measured."}, "notes": ["BoltzTraP2 interpolated the bands from 288 irreducible k-points. The sums over the Fermi surface are at 300 K, without spin–orbit coupling. The plasma frequency is Drude's, unscreened. All electrons are taken to have one mean free path λ, which isn't calculated. Correlations that make electrons heavier are left out."], "values": {"plasma_frequency_eV": 3.79, "rms_fermi_velocity_1e5_m_per_s": 4.62, "resistivity_times_mean_free_path_1e-16_ohm_m2": 16.6, "lowest_plasma_frequency_eV": 3.07, "highest_plasma_frequency_eV": 4.1, "resistivity_times_mean_free_path_along_best_axis_1e-16_ohm_m2": 14.1, "resistivity_times_mean_free_path_along_worst_axis_1e-16_ohm_m2": 25.9}, "structure": {"cell": {"a": 4.214, "c": 9.942}, "sites": [["Y", "2g", 0, 0.5, 0.2387], ["Rh", "1a", 0, 0, 0], ["Rh", "1b", 0.5, 0.5, 0], ["Rh", "2g", 0, 0.5, 0.6304], ["Zn", "1c", 0.5, 0.5, 0.5], ["Ga", "1d", 0, 0, 0.5], ["Ga", "2g", 0, 0.5, 0.8736]], "relaxed_in": "r²SCAN", "starting_structure": "a calculated one from the Alexandria database"}, "ground_state": {"method": "r²SCAN", "program": "dft", "energy_above_hull_meV_per_atom": 20, "magnetic_order": "none"}, "notes_on_the_results": {"notes": ["The plasma frequency is 4.10 eV in the ab plane and 3.07 along c, with a root mean square of 3.79. On their own k-mesh, these sums have 0.45 states per eV and atom at the Fermi level.", "The resistivity times λ is 14.1 × 10⁻¹⁶ Ω m² in the ab plane and 25.9 along c, with a harmonic mean of 16.6."]}, "run_times": {"this_property": ["r²SCAN single point with band energies (10 atoms, 256 k-points, bands at 50 k-points): 30 s on 4 vCPUs (AMD EPYC).", "r²SCAN single point with band energies, 4 runs (10 atoms, 256 k-points): from 13 s (bands at 126 k-points) to 27 s (bands at 320 k-points) on 16 vCPUs (AMD EPYC), summing to 80 s.", "BoltzTraP2, band interpolation and Boltzmann transport, 3 runs (10 atoms, 10 bands): from 4 s (50 irreducible k-points) to 4 s (288 irreducible k-points) on 4 vCPUs (AMD EPYC), summing to 12 s.", "Together these used 24 vCPU-minutes."]}}